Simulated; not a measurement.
{"film": "organosilicate glass (SiCOH) with one methyl group to each Si", "gas": "HF", "method": "Plane-wave PAW DFT in VASP 6.6.1, at Γ, in fixed periodic cells with one neutral molecule or atom of the gas. The learned potential PET-MAD-S 1.6, with D3, proposed the sites and paths, and chose the optimiser's steps. Any structure here was then relaxed on r²SCAN+rVV10's own forces, with a cutoff of 400 eV and VASP's standard PAW datasets for most non-metals. Those settings also gave the vibrations, and leave multiple bonds such as N₂'s about 1% too long. Energies are single points at those structures, with more accurate datasets and a cutoff of 600 eV, in r²SCAN+rVV10, rev-vdW-DF2, PBE0-D3(BJ) and r²SCAN. The last lacks long-range dispersion, and any of them may prefer another site or path than the first's. Spin is assumed to be absent. Energies have no zero-point or thermal term, unless they say so.", "cells": "The film is modelled by 5 periodic cells, with no surface, which were chosen from 12 for a low energy and a wide gap. Each was built from chosen groups, with no dangling bond, by Wooten, Winer and Weaire's bond switching on our own rough springs, at a chosen 1.3 g/cm³, so its chemistry is assumed, and a deposited film has more defects. The learned potential PET-MAD-S 1.6 then relaxed each, with or without a brief anneal, and kept whichever of 70 or more local disturbances lowered it, and r²SCAN+rVV10 relaxed it to zero stress. This case tried 5 of them, with their atoms relaxed again in VASP.", "check_against_measurements": "This case has no verdict of its own. r²SCAN+rVV10's medians, with zero-point energy, were compared with measurements by marks that were set beforehand. For He, Ne, H₂, O₂, Ar and N₂ in plain, melt-quenched amorphous SiO₂ they're 0.07 eV from silica glass's heats of solution on average, and five bind too strongly. That passes the mark of 0.1 eV, but is 64% of their mean size, so it shows little more than that they're small. SiO₂ of ordinary density that was built by bond switching does the same.", "known_errors": "These are in r²SCAN+rVV10, with percentages of the values' mean size. A case's cells scatter by 0.12 eV (33%) on average, as a standard deviation, so a median of five is itself rough. In cells of 22 films, nearly all of light elements, eight k-points, relaxing at the final settings, or single points in a second code (our DFT code) each moved the value by at most 0.006 eV (under 2%) on average, as did eight copies of the cell with one molecule, in the learned potential. A harder search from another seed found a site more than 0.05 eV lower in 1 of 30 cells, by 0.38 eV (57% of that one).", "film_alone": {"atoms_in_a_cell": {"Si": 22, "C": 22, "O": 33, "H": 66}, "density_g_per_cm3": 1.49, "median_gap_at_Γ_eV": {"r²SCAN+rVV10": 5.89, "rev-vdW-DF2": 5.12, "PBE0-D3(BJ)": 7.6, "r²SCAN": 6.04}}, "definitions": "A cell's energy of solution is that of moving one molecule or atom from the vacuum to the lowest site found in that cell, and is negative where it binds. The gas has to stay whole, with no new covalent bond, though it may bind to a metal's ion, and H₂O, NH₃, HF and H₂ to any cation. The potential relaxed it from dozens of starts in each cell, and r²SCAN+rVV10 from the lowest few of those. A real film also has rare sites that cells so small lack, which could hold the first of a gas more tightly. The gas's vibrations are harmonic, with the film held. One whose force constant is negative or under 0.05 eV/Å² is listed as soft, and is raised to that wherever it's used. The film's strain energy is that of its atoms as they stand, with the gas taken away, minus the relaxed film's. Two of the film's atoms count as bonded up to 0.33 Å beyond their covalent radii's sum, but not a metal to a metal, Si or Ge, nor two cations that only share an edge. A bond is listed as broken or made only if their distance also changes by more than 0.5 Å.", "cells_with_a_value": 5, "free_gas_in_r²SCAN+rVV10": {"bonds_Å": [0.929], "wavenumbers_per_cm": [4100]}, "median_energy_of_solution_eV": {"r²SCAN+rVV10": -0.57, "rev-vdW-DF2": -0.51, "PBE0-D3(BJ)": -0.48, "r²SCAN": -0.44}, "methods_with_dispersion_agree": {"on_the_sign": true, "spread_eV": 0.09, "as_a_percent_of_r²SCAN+rVV10's": 16}, "r²SCAN+rVV10's_median_with_the_gas's_zero-point_energy_eV": -0.49, "by_cell": {"cell 1": {"energy_above_the_free_gas_eV": {"r²SCAN+rVV10": -0.58, "rev-vdW-DF2": -0.55, "PBE0-D3(BJ)": -0.51, "r²SCAN": -0.46}, "r²SCAN+rVV10": {"zero-point_energy_above_the_free_gas's_eV": 0.07, "gas's_wavenumbers_per_cm": [50, 90, 170, 670, 740, 3510], "gas's_bonds_Å": [0.954], "nearest_contacts_Å": "H···O 1.70, F···H 2.57, F···H 2.59, H···O 2.65, H···Si 2.75, H···Si 2.75", "gas's_Bader_charge": -0.05, "from_its_centre_to_the_untouched_film's_nearest_atom_Å": 2.61, "film's_largest_move_Å": "H 0.19", "film's_strain_energy_eV": 0.06, "film's_bonds_changed": "none", "gas's_atoms_from_its_centre_Å": "F -0.04 0.01 0.02; H 0.76 -0.26 -0.41", "film's_atoms_within_4_Å_of_that_centre": "H -0.41 -1.56 2.02; H -1.72 -1.64 -1.04; O 2.05 -0.91 -1.33; H -1.67 1.85 1.78; O 2.38 1.65 -1.31; H -3.01 0.85 -0.73; O 2.63 1.47 1.30; O 1.32 -3.01 0.02; H -1.43 -3.07 -0.07; H -1.32 1.82 -2.61; C -2.16 -2.59 -0.72; H 0.28 1.11 3.28; Si 1.92 -2.55 -1.40; C 0.01 -2.46 2.48; Si 2.91 0.30 -2.03; Si 2.63 2.50 0.06; H 0.32 2.48 -2.65; H -0.13 -2.43 -2.74; Si 1.57 -2.93 1.63; O 1.39 3.55 0.20; O 2.76 -1.87 1.91"}}, "cell 2": {"energy_above_the_free_gas_eV": {"r²SCAN+rVV10": -0.53, "rev-vdW-DF2": -0.46, "PBE0-D3(BJ)": -0.44, "r²SCAN": -0.4}, "r²SCAN+rVV10": {"zero-point_energy_above_the_free_gas's_eV": 0.07, "gas's_wavenumbers_per_cm": ["soft", 130, 200, 740, 840, 3370], "gas's_bonds_Å": [0.96], "nearest_contacts_Å": "H···O 1.62, F···H 2.24, F···H 2.59, H···Si 2.65, H···H 2.66, H···O 2.72", "gas's_Bader_charge": -0.06, "from_its_centre_to_the_untouched_film's_nearest_atom_Å": 1.72, "film's_largest_move_Å": "H 0.93", "film's_strain_energy_eV": 0.1, "film's_bonds_changed": "none", "gas's_atoms_from_its_centre_Å": "F 0.04 0.02 0.02; H -0.78 -0.38 -0.30", "film's_atoms_within_4_Å_of_that_centre": "H 1.52 -1.24 -1.10; O -2.16 -1.13 -0.70; H -0.26 1.26 2.26; H 0.75 -1.09 2.46; H -0.36 2.56 1.08; H -1.32 1.71 -1.85; C -0.77 2.20 2.03; H 2.45 1.55 1.22; O -2.96 0.87 0.76; C 1.77 -2.20 -1.56; Si -3.32 -0.66 0.39; H 0.75 0.33 -3.38; O -0.73 -3.35 -0.74; Si -1.91 -2.55 -1.52; H -2.19 -1.66 2.28; H 1.98 2.99 0.31; H 0.05 2.55 -2.57; H 1.49 -2.16 -2.62; H 3.40 -1.23 0.89; C -1.04 2.43 -2.63; Si 0.89 -3.56 -0.70; Si -2.60 1.96 1.93; C 1.09 -1.93 3.08; C 2.84 2.45 0.72; O 2.97 1.54 -1.90; O -1.39 -2.13 -3.00; O 1.34 -3.64 0.85; H 2.86 -2.33 -1.51"}}, "cell 3": {"energy_above_the_free_gas_eV": {"r²SCAN+rVV10": -0.57, "rev-vdW-DF2": -0.51, "PBE0-D3(BJ)": -0.48, "r²SCAN": -0.44}, "r²SCAN+rVV10": {"zero-point_energy_above_the_free_gas's_eV": 0.07, "gas's_wavenumbers_per_cm": [60, 90, 200, 750, 830, 3380], "gas's_bonds_Å": [0.96], "nearest_contacts_Å": "H···O 1.62, F···H 2.41, F···H 2.52, H···H 2.67, H···Si 2.68, F···H 2.72", "gas's_Bader_charge": -0.05, "from_its_centre_to_the_untouched_film's_nearest_atom_Å": 2.32, "film's_largest_move_Å": "H 0.26", "film's_strain_energy_eV": 0.06, "film's_bonds_changed": "none", "gas's_atoms_from_its_centre_Å": "F -0.03 -0.03 -0.02; H 0.66 0.51 0.37", "film's_atoms_within_4_Å_of_that_centre": "H -1.38 0.12 -2.02; H -0.78 2.20 -0.92; O 1.77 1.35 1.20; H 0.91 0.08 -2.57; H -0.14 -0.58 2.68; H 0.68 -1.63 -2.21; H 2.68 -1.39 0.56; C 1.29 -0.93 -2.77; C 0.80 -0.43 3.21; C -0.43 3.24 -0.93; Si 1.49 1.22 2.82; O 2.26 2.34 -1.15; H 2.31 -0.96 -2.38; C -2.28 0.41 -2.57; H 1.48 -1.23 2.93; O -3.22 -0.25 1.45; H -0.31 3.56 0.11; Si 2.89 2.22 0.34; H -2.65 1.35 -2.15; H -2.85 2.49 -0.05; O -1.98 1.56 2.87"}}, "cell 4": {"energy_above_the_free_gas_eV": {"r²SCAN+rVV10": -0.57, "rev-vdW-DF2": -0.5, "PBE0-D3(BJ)": -0.47, "r²SCAN": -0.44}, "r²SCAN+rVV10": {"zero-point_energy_above_the_free_gas's_eV": 0.08, "gas's_wavenumbers_per_cm": [80, 120, 220, 750, 870, 3300], "gas's_bonds_Å": [0.964], "nearest_contacts_Å": "H···O 1.60, F···H 2.34, F···H 2.36, H···H 2.48, F···H 2.62, H···Si 2.65", "gas's_Bader_charge": -0.05, "from_its_centre_to_the_untouched_film's_nearest_atom_Å": 2.0, "film's_largest_move_Å": "H 0.45", "film's_strain_energy_eV": 0.08, "film's_bonds_changed": "none", "gas's_atoms_from_its_centre_Å": "F 0.00 -0.04 0.03; H 0.06 0.69 -0.60", "film's_atoms_within_4_Å_of_that_centre": "H 1.39 -1.59 -1.07; H 1.62 -0.95 1.45; O 0.22 1.88 -1.65; H 2.46 0.08 -0.56; H -2.34 -1.20 0.29; O -1.33 0.44 2.68; H 1.80 1.66 2.12; O -2.56 1.86 0.84; O -0.04 -0.14 -3.30; C 1.47 -2.21 -1.97; O -0.35 3.30 0.47; Si -2.72 0.62 1.87; C -3.16 -0.92 0.96; Si -0.43 1.42 -3.10; C 2.33 -1.58 2.00; Si 0.58 3.30 -0.86; C 3.37 0.67 -0.71; H 0.74 -3.03 -1.86; H -2.70 1.04 -2.27; H 2.23 -2.60 1.62; O 2.12 3.23 -0.40; Si 1.10 -1.29 -3.52; H -0.29 -3.09 2.37; Si -1.93 3.36 0.87; Si 3.27 2.25 0.25; H 3.34 -1.23 1.79; H 3.47 0.87 -1.78"}}, "cell 5": {"energy_above_the_free_gas_eV": {"r²SCAN+rVV10": -0.57, "rev-vdW-DF2": -0.53, "PBE0-D3(BJ)": -0.49, "r²SCAN": -0.45}, "r²SCAN+rVV10": {"zero-point_energy_above_the_free_gas's_eV": 0.07, "gas's_wavenumbers_per_cm": [70, 90, 190, 730, 860, 3360], "gas's_bonds_Å": [0.96], "nearest_contacts_Å": "H···O 1.62, F···H 2.47, F···H 2.50, H···Si 2.61, F···H 2.66, F···H 2.71", "gas's_Bader_charge": -0.05, "from_its_centre_to_the_untouched_film's_nearest_atom_Å": 2.32, "film's_largest_move_Å": "H 0.38", "film's_strain_energy_eV": 0.06, "film's_bonds_changed": "none", "gas's_atoms_from_its_centre_Å": "F -0.04 -0.01 0.03; H 0.75 0.14 -0.50", "film's_atoms_within_4_Å_of_that_centre": "H 0.25 1.91 1.56; H -0.08 -2.15 1.32; O 2.15 0.16 -1.33; H -1.52 0.86 -2.01; H 1.60 0.12 2.19; H 1.84 -2.43 0.25; H -1.37 -2.69 -0.98; Si 2.35 -1.38 -1.89; O 0.97 -1.78 -2.65; C 0.67 2.92 1.66; C -0.05 -2.69 2.27; H -3.06 0.04 -1.79; H -2.10 2.19 1.87; C -2.57 0.86 -2.33; O 2.34 2.67 -0.63; Si 3.22 1.36 -0.92; O -0.12 3.52 -1.01; C 2.53 -0.18 2.68; C 2.66 -2.52 -0.48; O -1.84 -0.69 3.19; H 0.85 -2.37 2.80; Si 1.16 3.59 0.02; H 0.97 1.44 -3.38; H 2.66 -1.26 2.53; C -0.85 -3.58 -1.35; H -0.19 -3.94 -0.56"}}}, "run_times": ["r²SCAN+rVV10 relaxation and vibrations of the free gas, in VASP (2 atoms): 341 s on 16 vCPUs (Intel Xeon).", "single points in r²SCAN+rVV10, then rev-vdW-DF2, then r²SCAN, then PBE0-D3(BJ), in VASP, 16 runs (2 to 145 atoms): 238 to 1,721 s each on 16 vCPUs (AMD EPYC, Intel Xeon).", "r²SCAN+rVV10 relaxation of the film alone, in VASP, 11 runs (143 atoms): 229 to 922 s each on 16 vCPUs (AMD EPYC, Intel Xeon).", "the search for sites and paths with the learned potential PET-MAD-S 1.6, 5 runs (145 atoms): 7,059 to 10,755 s each on 16 vCPUs (AMD EPYC, Intel Xeon).", "r²SCAN+rVV10 relaxation of the gas at a site, in VASP, 20 runs (145 atoms): 189 to 568 s each on 16 vCPUs (AMD EPYC, Intel Xeon).", "r²SCAN+rVV10 search for the saddle at a top, in VASP, 74 runs (145 atoms): 326 to 4,301 s each on 16 vCPUs (AMD EPYC, Intel Xeon).", "r²SCAN+rVV10 relaxations from both sides of the highest top, in VASP, 5 runs (145 atoms): 836 to 2,295 s each on 16 vCPUs (AMD EPYC, Intel Xeon).", "single points in r²SCAN+rVV10, in VASP, 10 runs (143 atoms): 228 to 384 s each on 16 vCPUs (AMD EPYC, Intel Xeon).", "r²SCAN+rVV10 vibrations of the gas in the held film, in VASP, 10 runs (145 atoms): 565 to 1,010 s each on 16 vCPUs (AMD EPYC, Intel Xeon)."]}